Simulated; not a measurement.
{"formula": "MnHf(AsO4)2", "space_group": "I-4m2", "property": "piezoelectric response", "method": {"name": "r²SCAN+U (U = 1.7 eV on Mn), from the Berry phases and stresses of strained cells, the Born charges and the vibrations at Γ, at 0 K, with those charges from Berry phases, and with the electronic permittivity in HSE06, in its magnetic order and averaged over that order's domains", "program": "dft", "known_error": "In our tests of r²SCAN on three crystals like wurtzite, d₃₃ was 2 to 20% from the measured one, and a soft crystal's coefficients, or those whose electrons' and atoms' parts largely cancel, can be much further off; none of those tests was on a magnet."}, "notes": ["The coefficients are the independent ones of one structural domain, in Voigt's notation, with x along a and y in the plane of a and b. e is for a held strain, and d for a free crystal. Both change sign in the inverted crystal.", "The values leave out spin–orbit coupling.", "The remaining notes are on the crystal's structure and ground state.", "In our tests on oxides of divalent Mn or Ni, the gap in r²SCAN with a U was mostly too narrow, by up to 1.8 eV.", "r²SCAN+U can choose the wrong magnetic order, or give one to a crystal that really has none."], "caution": "Some of these results are doubtful; see the notes after them.", "values": {"largest_longitudinal_e_C_per_m2": 0.36, "largest_longitudinal_d_pC_per_N": 2.3, "largest_shear_d_pC_per_N": 5.1, "size_of_hydrostatic_d_pC_per_N": 0.0, "largest_longitudinal_g_mV_m_per_N": 21.9, "largest_thickness_coupling_k2_percent": 0.5, "largest_shear_thickness_coupling_k2_percent": 2.0, "largest_clamped_film_e31f_C_per_m2": 0.48, "largest_harvesting_figure_GPa": 2.3, "e_C_per_m2": {"e15": 0.38, "e31": 0.18}, "d_pC_per_N": {"d15": 5.1, "d31": 0.9}, "elastic_constants_GPa": {"C11": 273, "C12": 64.9, "C13": 120, "C33": 381, "C44": 75.1, "C66": 33.4}}, "structure": {"cell": {"a": 6.764, "c": 6.135}, "sites": [["Mn", "2a", 0, 0, 0], ["Hf", "2c", 0, 0.5, 0.25], ["As", "2b", 0, 0, 0.5], ["As", "2d", 0, 0.5, 0.75], ["O", "8i", 0.192, 0, 0.6741], ["O", "8i", 0.3174, 0, 0.0615]], "relaxed_in": "r²SCAN+U (U = 1.7 eV on Mn)", "starting_structure": "a calculated one from the Alexandria database"}, "ground_state": {"method": "r²SCAN+U", "program": "dft", "energy_above_hull_meV_per_atom": 6, "magnetic_order": "antiferromagnetic"}, "notes_on_the_results": {"notes": ["Those differ slightly, which adds to the error of any difference between the runs, and can by itself fail a check.", "Perturbation theory here doesn't take r²SCAN with spin, so the electronic permittivity, on which k² and g rest in part, is HSE06's. The field's k-mesh was a little too coarse. So HSE06's response is corrected by half of the change that PBEsol+U shows from that mesh to a converged one, since HSE06's electronic permittivity changed by about that share in our tests. Uncorrected, the mean electronic permittivity is 3.57. In our tests HSE06's electronic permittivity was 5% below the measured one in MnO, and 7 to 25% below PBEsol+U's in four oxides.", "The longitudinal e is largest in size along (x, y, z) = (0.82, 0.00, 0.58), at +0.36 C/m². Of that, +0.03 comes from the electrons with the atoms held, and +0.33 from the atoms' shifts, to which the vibration at 829 cm⁻¹ (84% O and 16% As, by kinetic energy) gives +0.19.", "A plate's most nearly longitudinal thickness vibration has a coupling k² of up to 0.5%, with the plate's normal along (x, y, z) = (0.85, 0.00, 0.53). Along it, the static permittivity with the cell held is 11.5, and the stiffness against stretching is 281 GPa. A shear thickness vibration's k² is up to 2.0%, with the normal along a. Its motion is along (x, y, z) = (0.00, 0.00, 1.00), with an e of 0.38 C/m² in size and a stiffness at zero field of 75.1 GPa. The static permittivity along that normal is 10.7.", "In a film that its substrate holds in the plane, the transverse coefficient e₃₁,f, which is the charge on its faces for a stretch in the plane, is up to 0.48 C/m² in size, with the film's normal along (x, y, z) = (0.88, 0.00, 0.47). With that normal, e₃₁,f is −0.48 C/m² for a stretch along (x, y, z) = (−0.47, 0.00, 0.88), against −0.21 for one across that. Of the −0.48, −0.03 comes from the electrons with the atoms held, and −0.45 from the atoms' shifts, to which the vibration at 829 cm⁻¹ (84% O and 16% As, by kinetic energy) gives −0.30. The harvesting figure e₃₁,f²/ε is up to 2.3 GPa, with the normal along (x, y, z) = (0.89, 0.00, 0.45), where the film's relative permittivity is 11.4.", "In size, the largest longitudinal d is 2.3 pC/N, along (x, y, z) = (0.82, 0.00, 0.58). The largest voltage coefficient g of a plate with electrodes on its faces, which is d over the free crystal's permittivity, both along its normal, is 21.9 mV m/N, along (x, y, z) = (0.83, 0.00, 0.55). The largest shear coefficient of any cut is 5.1 pC/N in size, with the field along a, and the shear in a plane that contains the field. The crystal isn't polar, so an equal pressure on all sides gives no polarisation.", "For comparison, the crystal was relaxed again and calculated wholly in PBEsol, with a U of 3.9 eV on Mn. Its volume there is 0.2% larger. Its gap on the k-mesh is then 2.72 eV. That gives a largest longitudinal e of 0.36 C/m² and d of 2.4 pC/N. That relaxation, and any run in PBEsol with phonons or Berry phases, count in this record's times, but not in its values."]}, "run_times": {"this_property": ["r²SCAN+U finite-difference Γ-point phonons with their ground state (24 atoms, 32 k-points, spin-polarised): 8.4 min on 16 vCPUs (Intel Xeon).", "r²SCAN+U single point with Berry-phase polarisation (24 atoms, 48 k-points, spin-polarised): 1.7 min on 4 vCPUs (Intel Xeon).", "r²SCAN+U single point with Berry-phase polarisation, 27 runs (24 atoms, spin-polarised): from 13 s (48 k-points) to 60 s (75 k-points) on 16 vCPUs, summing to 15 min.", "HSE06 single point (24 atoms, 16 k-points, spin-polarised): 50 s on 16 vCPUs (Intel Xeon).", "HSE06 DFPT permittivity and Born charges with their ground state (24 atoms, 16 k-points, spin-polarised): 34 min on 32 vCPUs (Intel Xeon).", "PBEsol+U single point (24 atoms, 32 k-points, spin-polarised): 25 s on 4 vCPUs (AMD EPYC).", "PBEsol+U single point, 2 runs (24 atoms, 144 k-points, spin-polarised): 13 to 20 s each on 16 vCPUs (AMD EPYC).", "PBEsol+U single point with band energies, 4 runs (24 atoms, 144 k-points, spin-polarised): from 21 s (bands at 15 k-points) to 97 s (bands at 57 k-points) on 16 vCPUs, summing to 3.3 min.", "PBEsol+U DFPT permittivity and Born charges with their ground state (24 atoms, 16 k-points, spin-polarised): 3.5 min on 16 vCPUs (Intel Xeon).", "PBEsol+U DFPT permittivity and Born charges with their ground state (24 atoms, 48 k-points, further k-points of its own for the field's response, spin-polarised): 83 s on 16 vCPUs (Intel Xeon).", "PBEsol+U relaxation (24 atoms, 32 k-points, spin-polarised, 6 steps): 20 s on 16 vCPUs (AMD EPYC).", "PBEsol+U DFPT Γ-point phonons, permittivity and Born charges with their ground state (24 atoms, 48 k-points, further k-points of its own for the field's response, spin-polarised): 4.2 min on 16 vCPUs (Intel Xeon).", "PBEsol+U single point with Berry-phase polarisation (24 atoms, 75 k-points, spin-polarised): 71 s on 4 vCPUs (Intel Xeon).", "PBEsol+U single point with Berry-phase polarisation, 6 runs (24 atoms, 75 k-points, spin-polarised): 12 to 40 s each on 16 vCPUs, summing to 2.6 min.", "Together these used 29 vCPU-hours."]}}